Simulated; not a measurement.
{"formula": "Sr2PtSi3", "space_group": "Fmmm", "property": "electric field gradients and quadrupole couplings", "method": {"name": "r²SCAN", "program": "dft", "known_error": "These runs use's own PAW data, which differ from the ground state's."}, "notes": ["The gradients are for atoms at rest. Vzz is the tensor's principal value of largest size. A coupling is the size of eQVzz/h, for the isotope's tabulated quadrupole moment Q (Stone, IAEA, INDC(NDS)-0833, 2021). A site's number counts its element's sites in the structure's order.", "Spin–orbit coupling is left out, which can move the gradients at and beside Pt. In our tests it moved some heavy elements' by next to nothing, and Bi's in Bi₂Se₃ by over half.", "We haven't compared a gradient at Pt with measurement, so the known error doesn't cover it."], "caution": "Some of these results are doubtful; see the notes after them.", "values": {"sites": {"Sr1": {"Vzz_1e21_V_per_m2": -3.79, "asymmetry": 0.67, "isotope": "87Sr", "quadrupole_coupling_size_MHz": 27.9, "highest_NQR_line_MHz": 4.48}, "Sr2": {"Vzz_1e21_V_per_m2": 2.62, "asymmetry": 0.92, "isotope": "87Sr", "quadrupole_coupling_size_MHz": 19.3, "highest_NQR_line_MHz": 2.99}, "Pt": {"Vzz_1e21_V_per_m2": 40.1, "asymmetry": 0.01, "Vzz_axis": "along b"}, "Si1": {"Vzz_1e21_V_per_m2": -2.2, "asymmetry": 0.0}, "Si2": {"Vzz_1e21_V_per_m2": -2.01, "asymmetry": 0.21}}}, "structure": {"cell": {"a": 8.276, "b": 9.339, "c": 14.334}, "sites": [["Sr", "8f", 0.25, 0.25, 0.25], ["Sr", "8h", 0, 0.2466, 0], ["Pt", "8i", 0, 0, 0.167], ["Si", "8i", 0, 0, 0.3328], ["Si", "16n", 0.2493, 0, 0.0839]], "relaxed_in": "r²SCAN", "starting_structure": "a calculated one from the Alexandria database"}, "ground_state": {"method": "r²SCAN", "program": "dft", "energy_above_hull_meV_per_atom": 0, "magnetic_order": "none"}, "notes_on_the_results": {"notes": ["By Löwdin's projections in the DFT code, Pt's d orbitals hold 9.05 electrons, and dxy + dx²−y² − (dxz + dyz)/2 − dz² is −0.12, with z along the axis of Vzz. These counts move charge from anions to cations, so they compare only between sites with like neighbours, and to about 0.03 electron. A positive imbalance makes Vzz more positive, but uneven p orbitals, which aren't counted, often outweigh it.", "The gradient at Pt is what is left of large parts that cancel.", "At Sr1, Sr2, Si1 and Si2, a coarser mesh of k-points may change the gradient by up to a quarter, or by 0.04 × 10²¹ V/m² where it is small.", "Where the asymmetry is near 1, Vzz's sign and axis say little."]}, "run_times": {"this_property": ["r²SCAN single point with electric field gradients (12 atoms, 720 k-points): 1.9 min on 4 vCPUs (Intel Xeon).", "r²SCAN single point with electric field gradients on a coarser k-mesh as a check (12 atoms, 360 k-points): 28 s on 4 vCPUs (Intel Xeon).", "r²SCAN single point (12 atoms, 360 k-points): 11 s on 16 vCPUs (AMD EPYC).", "Together these used 12 vCPU-minutes."]}}